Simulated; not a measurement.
{"formula": "SrSiF", "space_group": "R-3m", "property": "spin–orbit splittings at the band edges", "method": {"name": "r²SCAN with spin–orbit coupling", "program": "dft", "known_error": "In our tests on 11 semiconductors with no atom heavier than tellurium, r²SCAN's split-off energies were typically 5% under the measured ones (in Carrier and Wei, arXiv:cond-mat/0403409), while its gaps are usually too narrow, and its spin splittings have had only one test against measurement (Sakano et al., arXiv:1205.3005)."}, "notes": ["The bands, and so the gap, were made self-consistent with spin–orbit coupling, with no atom moved.", "The crystal has an inversion, which with time reversal keeps every level twofold, so no band's spins are split.", "Coordinates of k are in the reciprocal axes of the conventional cell.", "The remaining notes are on the crystal's structure and ground state.", "The gap in r²SCAN is typically 20 to 30% too narrow, by our tests."], "values": {"r²SCAN_gap_without_the_coupling_eV": 1.14, "r²SCAN_gap_with_the_coupling_eV": 1.14, "valence_top_at": "near k = (0.1, 0.07, 1.47)", "conduction_bottom_at": "zone-boundary point k = (0, 0.5, 1)", "valence_spin_splitting_meV": 0, "valence_spin_splitting_coefficient_α_eV_Å": 0, "conduction_spin_splitting_meV": 0, "conduction_spin_splitting_coefficient_α_eV_Å": 0}, "structure": {"cell": {"a": 3.979, "c": 27.157}, "sites": [["Sr", "6c", 0, 0, 0.2303], ["Si", "6c", 0, 0, 0.3509], ["F", "6c", 0, 0, 0.136]], "relaxed_in": "r²SCAN", "starting_structure": "a calculated one from the Alexandria database"}, "ground_state": {"method": "r²SCAN", "program": "dft", "energy_above_hull_meV_per_atom": 56, "magnetic_order": "none"}, "notes_on_the_results": {"notes": ["Without the coupling, neither edge is a threefold level that lies clear of the other bands, so no split-off energy is given."]}, "run_times": {"this_property": ["r²SCAN+SOC single point with band energies (6 atoms, 100 k-points, with a search for the band edges over many further k-points): 6 s on 16 vCPUs (AMD EPYC)."]}}